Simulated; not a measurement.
{"formula": "KPb2TiBr8", "space_group": "P-1", "property": "magnetic ground state among collinear orders", "method": {"name": "r²SCAN+U+rVV10 (U = 1.4 eV on Ti)", "program": "dft", "known_error": "On oxides and halides with a U in our tests, it told rightly whether a magnet has a net moment or is an antiferromagnet in 158 of 184, missed measured ordered moments by 0.3 μB on average, and gave an order to 10 of 11 that really have none. Its competing phases and elements may have used any of our builds. Put on one zero, their energies agreed within 0.13 meV per atom in nine of ten, but about one magnetic run in fifty ended in another state."}, "notes": ["The moments are spins alone, and a site's is that within a sphere whose radius is about 0.4 of its atom's shortest bond.", "The values with spin–orbit coupling rest on a further run, with no atom moved and the spins started along c. All the others leave it out.", "In our tests on five chlorides and bromides, the gap in r²SCAN with a U was up to 1.5 eV too narrow.", "A U can give moments to a compound with one d electron that really has none, as it does the metal SrVO₃, and VO₂, whose ions really pair.", "With a U, an order of the d orbitals can distort a crystal far more than it really does."], "caution": "Some of these results are doubtful; see the notes after them.", "structure": {"cell": {"a": 6.497, "b": 7.137, "c": 8.523, "alpha": 89.35, "beta": 72.16, "gamma": 83.93}, "sites": [["K", "1a", 0, 0, 0], ["Pb", "2i", 0.3707, 0.5519, 0.2784], ["Ti", "1b", 0, 0, 0.5], ["Br", "2i", 0.1275, 0.2965, 0.6043], ["Br", "2i", 0.2316, 0.7891, 0.6417], ["Br", "2i", 0.2467, 0.4098, 0.0141], ["Br", "2i", 0.3318, 0.9616, 0.2284]], "relaxed_in": "r²SCAN+U+rVV10 (U = 1.4 eV on Ti)", "starting_structure": "a calculated one from the Alexandria database"}, "values": {"magnetic_order": "ferromagnetic", "kind_of_order_is_decided_in_this_method": false, "net_moment_μB_per_formula_unit": 1.0, "magnetisation_T": 0.031, "site_moments_μB": {"Ti": 0.88}, "with_spin_orbit": {"sizes_of_spin_moments_μB": {"Ti": 0.88}, "net_spin_moment_μB_per_formula_unit": 1.0}, "without_it_on_the_same_k_points": {"sizes_of_spin_moments_μB": {"Ti": 0.88}, "net_spin_moment_μB_per_formula_unit": 1.0}}, "ground_state": {"method": "r²SCAN+U+rVV10", "program": "dft", "energy_above_hull_meV_per_atom": 48}, "notes_on_the_results": {"notes": ["The lowest orders that were compared lie within 1 meV per magnetic atom of each other, so in this method the crystal would order only below about 10 K, if at all, unless other pairs of spins couple more strongly.", "The crystal's relaxation moved far from the starting structure.", "The crystal's relaxation began in space group P2/m with 12 atoms in the primitive cell, and didn't keep that symmetry.", "The magnetic order is undecided, since the lowest states are too close to rank with confidence. One of them has opposed spins and no net moment, and the values are for another.", "This is the lowest state found from 13 collinear starts. With the full k-points, and relaxed only where that promised a gain, the best other state, in which the share of Ti–Ti pairs that are opposed is all at 6.50 Å, all at 7.14 Å and all at 8.52 Å, lies within 0.1 meV per Ti of it. The gap depends on the order: in r²SCAN+U+rVV10 and on the same k-points, another state, with opposed spins and no net moment, has a gap that is 0.10 eV wider.", "The electrons with a U may settle in several states, and this is the lowest that a search found in this cell. The orbitals with a U have less symmetry than the starting structure, and the atoms were free to follow."]}}